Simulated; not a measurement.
{"formula": "K4AgNp3O12", "space_group": "Im-3m", "property": "electric field gradients and quadrupole couplings", "method": {"name": "r²SCAN+U (U = 1 eV on Np)", "program": "dft", "known_error": "In our tests on 74 crystals, none a known magnet or with a U, 83 quadrupole couplings lay typically 10% from the measured ones, but small ones can be far off, and in four salts with nearly degenerate d orbitals Fe's Mössbauer splittings were mostly 1.6 to 3 times too large."}, "notes": ["The gradients are for atoms at rest. Vzz is the tensor's principal value of largest size. A coupling is the size of eQVzz/h, for the isotope's tabulated quadrupole moment Q (Stone, IAEA, INDC(NDS)-0833, 2021). A site's number counts its element's sites in the structure's order.", "Spin–orbit coupling is left out, which can move the gradients at and beside Np. In our tests it moved some heavy elements' by next to nothing, and Bi's in Bi₂Se₃ by over half.", "The gradients are those of the magnetic state, whose order, uneven filling of the orbitals or slight distortion can give a site a gradient or an asymmetry that the structure's symmetry forbids. Where it makes a site's atoms differ, the largest is given. An NQR line leaves out the hyperfine field of that order, which would split it.", "The remaining notes are on the crystal's structure and ground state.", "The ground state's moments on neptunium are the spins alone, without the orbital moments that spin–orbit coupling brings. The real moments on neptunium, and their order, may be quite different, or they may vanish.", "r²SCAN+U can choose the wrong magnetic order, or give one to a crystal that really has none."], "caution": "Some of these results are doubtful; see the notes after them.", "structure": {"cell": {"a": 8.516}, "sites": [["K", "8c", 0.25, 0.25, 0.25], ["Ag", "2a", 0, 0, 0], ["Np", "6b", 0, 0.5, 0.5], ["O", "12d", 0.25, 0, 0.5], ["O", "12e", 0.275, 0, 0]], "relaxed_in": "r²SCAN+U (U = 1 eV on Np)", "starting_structure": "a calculated one from the Alexandria database"}, "values": {"sites": {"K": {"Vzz_1e21_V_per_m2": 0.18, "asymmetry": 0.0, "Vzz_axis": "along ⟨111⟩", "isotope": "39K", "quadrupole_coupling_size_MHz": 0.267, "highest_NQR_line_MHz": 0.133}, "Ag": {"Vzz_1e21_V_per_m2": 0.0}, "Np": {"Vzz_1e21_V_per_m2": null}, "O1": {"Vzz_1e21_V_per_m2": 3.48, "asymmetry": 0.0, "isotope": "17O", "quadrupole_coupling_size_MHz": 2.15, "highest_NQR_line_MHz": 0.646}, "O2": {"Vzz_1e21_V_per_m2": 7.05, "asymmetry": 0.0, "isotope": "17O", "quadrupole_coupling_size_MHz": 4.36, "highest_NQR_line_MHz": 1.31}}}, "ground_state": {"method": "r²SCAN+U", "program": "dft", "energy_above_hull_meV_per_atom": 15, "magnetic_order": "antiferromagnetic"}, "notes_on_the_results": {"notes": ["In 10²¹ V/m², Vzz comes out as +64.3 (asymmetry 0.00) at Np. That isn't given as a value, since the f shell may be partly filled, and this calculation can't be relied on for which of its orbitals are filled.", "Among the atoms of K, Vzz lies along 4 different directions.", "At O1 and O2, a coarser mesh of k-points may change the gradient by up to a quarter, or by 0.04 × 10²¹ V/m² where it is small.", "The remaining notes are on the crystal's structure and ground state.", "The electrons with a U may settle in several states, and this is the lowest that a search found in this cell.", "The ground state's Fermi level lies about 0.2 eV below a gap of about 1.5 eV, with 2 holes between them for every 40 atoms. A functional without exact exchange, or a high symmetry, can spread out a carrier that the real crystal traps.", "The crystal comes out as a metal with its U, which suits insulators: a U favours moments, and an order of charges or orbitals that would open a gap can be missed."]}, "run_times": {"this_property": ["r²SCAN+U single point with electric field gradients, 2 runs (40 atoms, spin-polarised): 40 s (5×5×5 k-mesh) and 77 s (256 k-points) on 16 vCPUs (Intel Xeon)."]}}